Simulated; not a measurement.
{"fragment": "Al(N(CH3)2)", "formula": "AlC2H6N", "covered_by": "Al*, 13 in the cell, or 14.3 a nm²", "face": "CoAl(110)", "about": "Part of a network of reactions for the thermal atomic layer deposition of CoAl on itself. The slab was cut from the crystal at rev-vdW-DF2's lattice (a = 2.839 Å), and is 6.2 Å thick, with its lowest 50% of atoms held and Al and Co outermost. It's the face that NiAl and RhAl have lowest in rev-vdW-DF2, and its surface energy is 5% above that of CoAl's own lowest, (210), at the middle of the film's range of chemical potentials. In rev-vdW-DF2's tests of this slab with Cl, CO and an adatom, a finer k-mesh than the energies' moved an energy of adsorption by up to 0.02 eV (0.8%), a wider cell (where the site was the same) by 0.006 eV (0.3%), and more held layers by 0.04 eV (1.9%), where the percentages are of those energies' mean size. The clean slab has no moment in rev-vdW-DF2, but r²SCAN+rVV10 has a magnetic state that is 41 meV an atom lower, which isn't used.", "method": "Plane-wave PAW DFT in our DFT code. rev-vdW-DF2 made the structures and vibrations, from starts that learned potentials proposed, and r²SCAN+rVV10, optB88-vdW and RPBE are single points on those structures. optB88-vdW is close kin to rev-vdW-DF2, so their agreement shows little. RPBE has no dispersion, so it binds large fragments too weakly, to the slab and to each other. A star marks what is adsorbed. Energies are electronic, with no zero-point energy unless they say so. PET-MAD ran with D3 dispersion. The slab is Al32Co32, with its lowest 32 atoms held, in a cell of 0.91 nm² by 25 Å, with a dipole correction. Its k-mesh is 2×2 shifted for structures and 3×3 shifted for energies, which are extrapolated from a Gaussian smearing of 0.2 eV. Each energy had a search for lower electronic states. rev-vdW-DF2's also tested for a magnet, and the other methods have spin only where it found one. In a bond or a structure the slab's atoms are marked (s) and the layer's (l), and z is from the slab's highest atom under the layer alone. Atoms count as bonded within 1.22 times the sum of their covalent radii plus 0.1 Å, and hollows of different stacking aren't told apart. Wavenumbers are with the slab held still, so by the reduced mass the stretch of a bond to one of its atoms is too low, by up to about half where that atom is much the lighter. The layer is held still too, so the stretch of a heavy atom's bond to one of its light atoms can be several times too low. The layer serves as the surface. Its atoms stay near their places in the lowest arrangement found in which all touch the slab, and none of the slab's moves by over about 1.8 Å. Each energy is taken against that layer alone. Whatever the equation names is added to the whole layer. Whether such a layer would form, or last at a process's temperature, isn't tested here.", "the_layer_alone_in_rev-vdW-DF2": {"copies_by_their_bonds": {"Al to 2 Al and 2 Co": 8, "Al to 2 Al": 3, "no bond to the slab": 2}, "contacts_of_bonding_length_between_copies": {"Al–Al": 30}}, "known_errors": ["Against 9 binding energies of H, O and small molecules on Ru, Rh and Ir, derived from measurements, the mean absolute error was 0.33 eV (29% of the mean size) in rev-vdW-DF2, 0.49 (43%) in r²SCAN+rVV10, 0.33 (29%) in optB88-vdW and 0.29 (25%) in RPBE. In rev-vdW-DF2, all of them were too strong. RPBE's error is mostly that of NH₃ and two alkanes, which it binds too weakly or not at all. In rev-vdW-DF2, 7 differences between them of over 0.2 eV (0.61 on average) were 25% off, and 100% had the right sign. So rev-vdW-DF2 missed our pass mark (0.2 eV and 25%, with differences under 50% off and 85% right in sign). Trends between faces are barely tested. No measured case had a halogen, a precursor or a large ligand, or was on Mo or a compound.", "In all 26 whole reactions that were checked against tabulated enthalpies (of metal halides, carbonyls and RuO₄), all four methods put the way from the gaseous precursor to the film too far uphill, by a mean 1.6 to 1.9 eV a molecule (47% to 57% of the mean size). Their spread doesn't show this error, and how it's shared among the steps is unknown.", "That check is of clean faces. Among spectators only two values were checked, water's binding among O on Ru and CO's barrier to burning among O on Rh (with 0.44 of a layer, against the measured 0.5), and the mean absolute error was 0.18 eV (20% of the mean size) in rev-vdW-DF2, 0.33 (37%) in r²SCAN+rVV10, 0.18 (21%) in optB88-vdW and 0.27 (30%) in RPBE. These are too few for a pass.", "A lower arrangement may exist. A fragment that is no step's reactant has seldom had such a start.", "Of 161 random states and tops on covered faces, a search twice as long from another seed found one lower by over 0.1 eV for 29 (18%), by 1.12 eV at most, and only a higher one for 25. It found one for 1 of the 2 that had none.", "In 14 random cases with no spin in the narrower cells, VASP's r²SCAN+rVV10 gave the saddles' heights over their two ends within 0.008 eV of this program's on average (1.0% of their mean size), and 0.04 eV at worst."], "search": "The learned potential PET-MAD relaxed 112 starts, and then 64 changes to the lowest. Another learned potential relaxed the lowest again, with more starts. DFT relaxed 2 of the proposed structures.", "reaction": "Al(solid) + 2 CH4(g) + NH3(g) → Al(N(CH3)2)* + 2.5 H2(g)", "its_energy_eV": {"covered": {"rev-vdW-DF2": 0.6, "r²SCAN+rVV10": 0.81, "optB88-vdW": 0.5, "RPBE": 1.47, "range": "0.97 eV, 115% of their mean size (0.31 eV without RPBE)", "signs": "agree"}, "clean": {"rev-vdW-DF2": 0.0, "r²SCAN+rVV10": 0.11, "optB88-vdW": -0.14, "RPBE": 0.81}}, "rise_from_the_clean_face_eV": {"rev-vdW-DF2": 0.6, "r²SCAN+rVV10": 0.69, "optB88-vdW": 0.64, "RPBE": 0.66, "range": "0.09 eV, 14% of their mean size (0.09 eV without RPBE)", "signs": "agree"}, "in_rev-vdW-DF2": {"bonded": "Al to 6 Al; N to 1 Al", "bonded_on_the_clean_face": "Al to 2 Al and 2 Co", "bonds_to_the_slab_Å": {"Al1–Al(l)": [2.64, 2.69, 2.73, 2.75, 2.75, 2.85], "N6–Al(l)": [2.04]}, "own_bonds_Å": {"Al1–N6": 2.01, "C2–N6": 1.48, "N6–C7": 1.48}, "bader_charge_e": -0.35, "bader_charges_e": {"Al1": 0.53, "C2": 0.3, "N6": -1.49, "C7": 0.29}, "work_function_eV": {"the_layer_alone": 4.09, "with_it": 3.3}, "structure_Å": "Al1 0.00 0.00 3.30; C2 0.34 -1.72 5.72; H3 1.08 -2.22 5.08; H4 -0.12 -2.47 6.38; H5 0.86 -0.97 6.35; N6 -0.68 -1.06 4.87; C7 -1.68 -0.38 5.72; H8 -2.19 -1.11 6.38; H9 -1.19 0.38 6.36; H10 -2.43 0.11 5.09; Al(l) -1.44 -2.21 3.36; Al(l) 1.77 2.21 2.99; Al(l) 0.78 -2.22 1.89; Al(l) -2.31 -0.03 1.92; Al(l) 2.38 -0.09 1.93; Al(l) -0.84 2.24 1.99"}, "run_times": ["a search for a fragment's layers with the learned potential PET-MAD (84 atoms): 1,540 s on 16 vCPUs (AMD EPYC).", "anneals by molecular dynamics, and relaxations with a learned potential, and not DFT (77 atoms): 107 s on one shared H100.", "relaxations with a learned potential, and not DFT, 2 runs (77 to 87 atoms): 1 to 10 s each on one shared H100.", "rev-vdW-DF2 relaxation of a slab in our DFT code, 7 runs (77 to 87 atoms): 27 to 53 s each on 16 vCPUs (AMD EPYC).", "rev-vdW-DF2 single point on a slab in our DFT code, with a search for lower electronic states, 4 runs (77 to 87 atoms): 25 to 481 s each on 16 vCPUs (AMD EPYC).", "a search for a fragment's poses with the learned potential PET-MAD (87 atoms): 1,153 s on 16 vCPUs (Intel Xeon).", "r²SCAN+rVV10 single point on a slab in our DFT code, with a search for lower electronic states, 2 runs (77 to 87 atoms): 115 to 122 s each on 16 vCPUs (AMD EPYC).", "optB88-vdW single point on a slab in our DFT code, with a search for lower electronic states, 2 runs (77 to 87 atoms): 29 to 50 s each on 16 vCPUs (AMD EPYC).", "RPBE single point on a slab in our DFT code, with a search for lower electronic states, 2 runs (77 to 87 atoms): 21 to 29 s each on 16 vCPUs (AMD EPYC).", "rev-vdW-DF2 force constants of an adsorbate by finite differences in our DFT code, 2 runs (87 atoms): 526 to 580 s each on 16 vCPUs (Intel Xeon)."]}